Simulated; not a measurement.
{"formula": "SnSe", "space_group": "Pnma", "property": "Seebeck coefficient against doping and temperature", "of": {"carriers": "electrons"}, "method": {"name": "Boltzmann equation at a constant relaxation time, on r²SCAN's bands with spin–orbit coupling and without rVV10", "program": "The DFT code and BoltzTraP2 26.3.1", "known_error": "In our tests on 18 doped crystals with gaps under 1 eV in r²SCAN, it missed 76 measured coefficients by 24 μV/K in the median, and nine in ten by under 100. Our checks add no k-points between the lines that a note describes, so a value can occasionally be off by several times what they show, above all where many bands cross near an edge, as in a supercell."}, "notes": ["Each mass is that of one parabolic band with as many electrons and the same conductivity or Seebeck coefficient. Those are of the electrons alone, and count the undoped crystal's own among them.", "The values without an axis are for grains of all orientations side by side.", "While one sign of carrier conducts, the coefficient depends on how the relaxation time changes with energy, and not on its length. The second set of values has scattering in proportion to the density of states, which in doped crystals missed measurements by more, nearly always falling short, and sometimes had the wrong sign.", "Doping only moves the Fermi level in the static crystal's bands, which is crude at 10²¹ per cm³. Phonon drag and polarons are left out, and whether the crystal can be so doped or so heated isn't calculated."], "caution": "Some of these results are doubtful; see the notes after them.", "values": {"net_doping_per_cm3": [1e+18, 1e+19, 1e+20, 1e+21], "seebeck_coefficient_microvolt_per_K": {"300 K": [-381, -194, -101, -37], "600 K": [-523, -332, -186, -72], "900 K": [-525, -423, -248, -103]}, "seebeck_coefficient_with_scattering_by_density_of_states_microvolt_per_K": {"300 K": [-331, -143, -9, -8], "600 K": [-417, -223, -64, -23], "900 K": [-449, -292, -120, -37]}, "seebeck_coefficient_by_axis_microvolt_per_K": {"a": {"300 K": [-417, -233, -153, -41], "600 K": [-606, -413, -239, -80], "900 K": [-636, -481, -288, -111]}, "b": {"300 K": [-372, -184, -69, -31], "600 K": [-484, -292, -143, -64], "900 K": [-424, -375, -206, -94]}, "c": {"300 K": [-375, -187, -81, -32], "600 K": [-499, -307, -162, -62], "900 K": [-494, -395, -223, -91]}}, "conductivity_over_relaxation_time_1e18_per_ohm_m_s": {"300 K": [0.12, 1.2, 11, 92], "600 K": [0.11, 1.1, 11, 88], "900 K": [0.12, 1.0, 9.9, 82]}, "conductivity_over_relaxation_time_by_axis_1e18_per_ohm_m_s": {"a": {"300 K": [0.059, 0.62, 11, 160], "600 K": [0.092, 0.96, 12, 150], "900 K": [0.14, 1.2, 13, 140]}, "b": {"300 K": [0.16, 1.5, 11, 50], "600 K": [0.12, 1.2, 9.2, 49], "900 K": [0.12, 0.89, 7.6, 47]}, "c": {"300 K": [0.15, 1.4, 11, 70], "600 K": [0.12, 1.2, 10, 66], "900 K": [0.12, 0.97, 8.8, 61]}}, "undoped_seebeck_coefficient_microvolt_per_K": {"600 K": -240, "900 K": -228}, "undoped_seebeck_coefficient_with_scattering_by_density_of_states_microvolt_per_K": {"600 K": -574, "900 K": -380}, "undoped_seebeck_coefficient_by_axis_microvolt_per_K": {"a": {"600 K": -577, "900 K": -538}, "b": {"600 K": -92, "900 K": -4}, "c": {"600 K": -198, "900 K": -194}}, "undoped_conductivity_over_relaxation_time_1e18_per_ohm_m_s": {"600 K": 0.0019, "900 K": 0.062}, "undoped_conductivity_over_relaxation_time_by_axis_1e18_per_ohm_m_s": {"a": {"600 K": 0.0013, "900 K": 0.057}, "b": {"600 K": 0.0023, "900 K": 0.069}, "c": {"600 K": 0.0021, "900 K": 0.061}}, "undoped_carriers_of_each_sign_per_cm3": {"600 K": 1.1e+16, "900 K": 4.1e+17}, "fermi_level_above_the_conduction_band_bottom_eV": {"300 K": [-0.05, 0.02, 0.16, 0.39], "600 K": [-0.16, -0.04, 0.12, 0.37], "900 K": [-0.3, -0.13, 0.07, 0.35]}, "conductivity_mass_in_electron_masses": {"300 K": [0.23, 0.24, 0.26, 0.31], "600 K": [0.25, 0.25, 0.27, 0.32], "900 K": [0.27, 0.28, 0.29, 0.34]}, "seebeck_mass_in_electron_masses": {"300 K": [0.41, 0.42, 0.78, 1.2], "600 K": [0.63, 0.66, 0.92, 1.2], "900 K": [0.89, 0.9, 1.0, 1.2]}, "highest_power_factor_over_relaxation_time_1e10_W_per_m_K2_s": {"300 K": 20, "600 K": 55, "900 K": 94}, "doping_at_that_power_factor_per_cm3": {"300 K": 3e+20, "600 K": 4e+20, "900 K": 6e+20}, "seebeck_coefficient_at_that_power_factor_microvolt_per_K": {"300 K": -78, "600 K": -116, "900 K": -137}, "with_a_coefficient_of_at_least_100_microvolt_per_K": {"highest_power_factor_over_relaxation_time_1e10_W_per_m_K2_s": {"300 K": 12}, "doping_at_that_power_factor_per_cm3": {"300 K": 1e+20}, "seebeck_coefficient_at_that_power_factor_microvolt_per_K": {"300 K": -100}}, "gap_of_these_bands_eV": 0.86}, "structure": {"cell": {"a": 11.528, "b": 4.121, "c": 4.576}, "sites": [["Sn", "4c", 0.1179, 0.25, 0.1161], ["Se", "4c", 0.3536, 0.25, 0.0145]], "relaxed_in": "r²SCAN+rVV10", "starting_structure": "a calculated one from the Materials Project"}, "ground_state": {"method": "r²SCAN+rVV10", "program": "dft", "energy_above_hull_meV_per_atom": 0, "magnetic_order": "none"}, "notes_on_the_results": {"notes": ["The undoped crystal's own electrons and holes change the coefficient by 10 μV/K or more up to 10¹⁸ per cm³ at 900 K, and the second set's often at heavier doping and lower temperature too. Those values hang on the gap, and on giving electrons and holes the same relaxation time. r²SCAN usually makes a gap too narrow. HSE06 gives these bands a gap of 1.01 eV.", "The bands have a gap of 0.86 eV, against a gap of 0.90 eV without spin–orbit coupling.", "Within 0.3 eV of their bottom, the conduction bands have minima at a point near k = (0, 0.32, 0) (2 valleys), at Γ (one valley, 0.14 eV higher) and at a point near k = (0, 0.5, 0.14) (2 valleys, 0.20 eV higher). Here k is in the reciprocal axes of the conventional cell. Valleys with a barrier of under 15 meV between them count as one. Where two bands cross, the interpolation can make the crossing look like a valley.", "The sums count the calculated bands' states within 1.2 eV of the band edges, with BoltzTraP2's limit on the Fermi function's argument (fd._FD_XMAX) set to 60. For the second set, our script finds the mean squared velocity at each energy in bins of 0.005 meV, on up to eight randomly shifted k-meshes.", "BoltzTraP2 interpolated the bands from 1,467 k-points that symmetry leaves distinct, and misses further points near the edges by about 4 meV. The crystal's lattice planes lie up to 11.5 Å apart, so each k-point near a band edge was put on a line of 12 across the zone, at right angles to those planes. As a check, the sums were repeated with lines of half as many, and with a Fourier series that is smoother from one line to the next, each time with other random shifts. That changes the given tables of Seebeck coefficients and conductivities by 3% or less, with a coefficient's size taken as at least 86 μV/K and at most 500.", "The undoped values hang on the gap, and the coefficient above all on the assumption that electrons and holes have the same relaxation time. At 600 K they hold only for a perfect crystal, since a real one's defects can outnumber so few carriers. At 300 K so few carriers cross the gap that they aren't given.", "The highest power factor is sought among the dopings of 10¹⁷ to 10²¹ per cm³ that give the coefficient the carriers' own sign, and leave the Fermi level within 0.5 eV of the gap. At 300 K its coefficient is under 100 μV/K in size, so the carriers' own conduction of heat would leave a poor thermoelectric.", "The remaining notes are on the crystal's structure and ground state.", "At its size, the gap in r²SCAN+rVV10 is typically 20 to 40% too narrow, by our tests, and can be under half the real one."]}, "run_times": {"this_property": ["r²SCAN single point, 2 runs (8 atoms): 15 s (48 k-points) and 17 s (192 k-points) on 4 vCPUs (Intel Xeon).", "r²SCAN single point with band energies, 3 runs (8 atoms, 48 k-points): from 15 s (bands at 50 k-points) to 32 s (bands at 84 k-points) on 4 vCPUs (Intel Xeon), summing to 65 s.", "r²SCAN+SOC single point with band energies, 8 runs (8 atoms, 48 k-points): from 45 s (bands at 65 k-points) to 10 min (bands at 243 k-points) on 16 vCPUs, summing to 38 min.", "BoltzTraP2, band interpolation and Boltzmann transport, 3 runs (8 atoms, 8 bands): from 31 s to 58 s (both of those: 1,467 irreducible k-points) on 4 vCPUs (Intel Xeon), summing to 2.2 min.", "BoltzTraP2, band interpolation and search for valleys (8 atoms, 8 bands, 501 irreducible k-points): 15 s on 4 vCPUs (Intel Xeon).", "Together these used 10 vCPU-hours."]}}